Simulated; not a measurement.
{"material": "amorphous SiO₂/largely crystalline HfO₂ with an oxide layer of 50% Li and 50% U", "family": "dipole layers between amorphous silica and largely crystalline hafnia", "design": {"dopant": "Li", "codopant": "U", "share": 50}, "added_cations_1e14_per_cm2": {"Li": 3.63, "U": 3.63}, "method": "Learned potentials made this structure. NEP89 quenched the two films, and PET-MAD relaxed them, and then, with every mass set to 25 u, melted the middle of the stack at 5000 K, held it at 3200 K for 4.5 ps, cooled it to 1400 K in 9 ps and then to 100 K, and relaxed it. r²SCAN at 500 eV (PAW, Γ point, dipole correction) then relaxed it for up to 12 steps, towards 0.12 eV/Å. Atoms tagged 0 stayed where the potentials put them, and those tagged 2 moved as one body. The undoped stacks' and crystalline oxides' values were calculated beforehand in the DFT code, with the same PAW files. A threshold shift is the vacuum step of a blank, which is the same stack with a layer of HfO₂, less this stack's.", "check_against_measurements": "This method missed its check: for six elements, differences between mean shifts were 0.32 V off, where 0.25 was allowed and predicting no change gives 0.44. That supports a large change's direction, and not its size. The other quantities are unchecked. No measured shift was compared for Li. No measured shift was compared for U.", "limits": "There is no silicon channel, gate metal or fixed charge, and the layer was put at the interface by hand. The potentials have no explicit long-range electrostatics. PET-MAD's energies favour large dipoles more than r²SCAN's do, so it probably exaggerates differences between layers. The slab's free faces can set its gap. The melt's height is fixed by an assumed volume for each oxide, which the added thickness mostly repeats.", "note": "This is one small glass. Its step scatters from glass to glass by 0.6 to 1.2 V, depending on the layer, so only the mean of many is a prediction. A state's shares are as the DFT code divides it among the atoms, and another division would give other shares.", "zero_of_the_shifts": "The blank only adds HfO₂ to HfO₂, which should shift nothing, yet its vacuum step lies 0.26 ± 0.05 V from that of the stack with no layer, for an unknown cause. So the zero of these shifts is unsure by about that much, and those from the blank were mostly more negative than the measured ones.", "threshold_shift_of_all_cells_V": {"mean": -0.603, "standard_error": 0.077, "cells": 122, "mean_from_the_stack_with_no_layer": -0.338}, "r2SCAN": {"vacuum_step_hafnia_less_silica_eV": -0.193, "slab_gap_eV": 1.279, "highest_filled_state_shares": {"O": 0.93, "Si": 0.01, "Hf": 0.05, "Li": 0.0, "U": 0.0}, "lowest_empty_state_shares": {"O": 0.1, "Si": 0.0, "Hf": 0.0, "Li": 0.0, "U": 0.9}, "threshold_shift_V": -1.357, "largest_force_left_eV_per_angstrom": 0.171, "dopants": {"Li": {"effective_coordination_number": 2.77, "oxygen_bond_angstrom": 1.959, "share_of_its_oxygens_on_Si": 0.58, "share_of_its_oxygens_on_Hf": 0.33}, "U": {"effective_coordination_number": 4.41, "oxygen_bond_angstrom": 2.014, "share_of_its_oxygens_on_Si": 0.33, "share_of_its_oxygens_on_Hf": 0.39}}, "Si_O_Si_bridges": 41, "oxygens_on_one_Si": 14, "O_O_bonds": 0}, "structure_from_the_learned_potentials": {"cell_angstrom": [10.5, 10.5, 29.0], "elements": "O O Si O O O O O O O Si O O O Si Si O O Si Si O O Si Si O O Si O Si Si O Si Si Si Si Si O Si Si O Si O Si O O O O O Si O O O O O O Si O O O O O O O Si O O Si O O O O O Hf O O Hf O O O O O Hf Hf Hf O Hf O O O O Hf O O O Hf O O Hf Hf O O O O O O O Hf O O O Hf Hf Hf O O O O O O O O Hf O O O Hf Hf Hf O Hf O Hf O O Hf O O O O Hf Hf Hf O O O O O Li O O U Li U O Li O O O O O U O Li O O U", "tags": "0101110100101101000010010111110001110000000001010000111101111101111110002112122122111122222122111122112112122111211221212211211212222112112212211111111111111111111111", "positions_angstrom": [[8.918, 8.432, 8.41], [1.836, 8.099, 11.744], [9.775, 1.052, 7.177], [7.995, 10.144, 10.099], [0.298, 9.279, 9.993], [5.672, 0.22, 11.005], [4.837, 8.443, 8.008], [3.353, 2.124, 17.989], [6.283, 1.078, 8.624], [0.777, 1.049, 6.589], [4.798, 0.189, 12.361], [5.702, 6.305, 5.58], [9.811, 0.676, 11.394], [4.832, 6.525, 9.953], [7.134, 6.383, 6.452], [1.721, 9.325, 10.734], [3.78, 4.45, 5.325], [2.109, 9.531, 5.465], [1.842, 8.138, 6.306], [5.511, 2.351, 7.979], [6.39, 3.247, 13.176], [2.535, 3.349, 7.279], [4.111, 5.93, 5.976], [8.27, 3.621, 10.504], [6.579, 3.515, 7.756], [8.874, 1.714, 13.446], [2.213, 1.616, 11.545], [4.556, 6.155, 16.301], [3.277, 5.141, 16.407], [9.606, 10.395, 9.951], [4.159, 5.885, 7.6], [8.142, 3.76, 7.478], [2.794, 3.078, 8.848], [9.942, 2.061, 12.282], [3.914, 5.395, 10.753], [10.21, 2.321, 16.293], [8.94, 2.442, 6.877], [2.239, 0.499, 6.163], [9.228, 8.556, 6.82], [8.087, 7.658, 6.05], [5.133, 6.892, 8.443], [8.111, 5.044, 6.453], [3.501, 2.99, 6.014], [4.367, 2.756, 9.048], [4.866, 2.257, 6.504], [8.912, 1.197, 16.159], [2.849, 6.98, 5.657], [7.45, 4.817, 11.222], [3.508, 9.333, 8.338], [3.264, 0.193, 7.444], [6.653, 6.576, 7.995], [2.259, 8.384, 7.875], [4.177, 9.165, 12.45], [3.487, 6.337, 12.014], [1.085, 2.299, 12.515], [3.195, 7.814, 12.616], [0.204, 7.961, 6.363], [2.858, 4.565, 9.79], [7.414, 2.244, 10.553], [6.402, 5.917, 13.375], [2.926, 7.74, 14.184], [8.579, 2.652, 19.973], [8.663, 4.085, 8.989], [6.853, 0.794, 10.104], [3.106, 9.565, 9.875], [9.603, 3.354, 11.361], [6.274, 4.645, 12.384], [2.065, 2.088, 9.95], [4.932, 4.391, 11.487], [9.102, 10.183, 6.568], [2.8, 1.732, 5.232], [9.939, 0.973, 8.797], [10.304, 8.019, 23.341], [7.383, 3.412, 15.615], [6.853, 2.369, 18.152], [6.803, 2.771, 23.344], [1.557, 5.191, 20.039], [1.556, 4.065, 23.716], [3.303, 1.296, 21.954], [10.035, 10.247, 18.026], [10.302, 9.271, 21.758], [3.303, 2.77, 23.342], [5.191, 1.158, 18.364], [10.39, 9.032, 19.69], [10.023, 2.525, 17.912], [8.507, 6.42, 18.431], [8.554, 1.626, 23.768], [3.303, 6.547, 21.956], [6.804, 6.546, 21.956], [8.552, 9.314, 23.716], [8.554, 5.434, 22.243], [8.597, 10.43, 20.132], [10.304, 6.549, 21.952], [1.552, 1.624, 23.766], [3.136, 1.819, 16.064], [6.874, 10.377, 18.17], [3.304, 7.537, 18.109], [10.335, 3.749, 19.63], [3.304, 8.02, 23.343], [5.053, 1.624, 23.767], [1.47, 2.673, 19.864], [1.582, 10.286, 20.09], [10.303, 1.297, 21.955], [5.008, 10.439, 20.075], [8.563, 7.897, 19.852], [5.054, 6.874, 23.768], [5.126, 6.389, 18.451], [6.802, 9.27, 21.759], [10.302, 4.021, 21.761], [5.198, 1.561, 16.113], [6.796, 8.986, 19.627], [8.476, 1.216, 18.529], [6.805, 8.019, 23.343], [1.552, 7.845, 19.859], [10.249, 5.163, 18.107], [5.049, 4.065, 23.716], [8.55, 4.066, 23.718], [3.354, 4.868, 18.076], [6.804, 1.297, 21.956], [5.028, 2.613, 19.845], [8.556, 6.874, 23.768], [5.053, 0.184, 22.243], [3.879, 10.012, 17.751], [3.264, 3.749, 15.582], [3.303, 4.02, 21.758], [3.194, 3.548, 19.664], [6.786, 3.776, 19.667], [1.552, 0.184, 22.241], [5.048, 5.166, 20.104], [5.053, 5.434, 22.244], [5.052, 9.314, 23.716], [8.552, 0.185, 22.243], [6.803, 4.019, 21.76], [8.504, 8.815, 15.847], [3.277, 9.091, 19.608], [1.551, 9.315, 23.714], [1.002, 1.269, 16.084], [8.551, 5.205, 20.098], [3.303, 9.269, 21.759], [10.303, 2.77, 23.344], [1.44, 6.436, 18.393], [1.552, 5.435, 22.244], [1.552, 6.874, 23.768], [6.81, 5.129, 18.202], [10.277, 7.65, 18.0], [1.67, 8.831, 16.424], [7.442, 8.543, 13.392], [1.754, 10.291, 13.707], [5.04, 7.905, 19.876], [10.314, 3.562, 15.379], [3.578, 8.694, 16.009], [0.143, 5.142, 16.063], [6.884, 1.958, 14.728], [8.046, 6.218, 16.008], [8.919, 10.166, 13.016], [1.855, 5.93, 16.364], [3.156, 0.055, 14.988], [5.416, 8.628, 15.51], [5.864, 0.56, 13.576], [1.749, 0.078, 11.735], [7.277, 7.356, 14.771], [10.481, 9.716, 14.202], [8.14, 7.131, 9.268], [3.712, 1.453, 12.194], [6.772, 7.597, 18.067], [10.232, 9.785, 16.091]]}, "structure_after_r2SCAN": {"cell_angstrom": [10.5, 10.5, 29.0], "elements": "O O Si O O O O O O O Si O O O Si Si O O Si Si O O Si Si O O Si O Si Si O Si Si Si Si Si O Si Si O Si O Si O O O O O Si O O O O O O Si O O O O O O O Si O O Si O O O O O Hf O O Hf O O O O O Hf Hf Hf O Hf O O O O Hf O O O Hf O O Hf Hf O O O O O O O Hf O O O Hf Hf Hf O O O O O O O O Hf O O O Hf Hf Hf O Hf O Hf O O Hf O O O O Hf Hf Hf O O O O O Li O O U Li U O Li O O O O O U O Li O O U", "tags": "0101110100101101000010010111110001110000000001010000111101111101111110002112122122111122222122111122112112122111211221212211211212222112112212211111111111111111111111", "positions_angstrom": [[8.918, 8.432, 8.41], [1.881, 7.971, 11.506], [9.775, 1.052, 7.177], [7.99, 10.121, 10.084], [0.311, 9.271, 9.907], [5.654, 0.179, 10.943], [4.837, 8.443, 8.008], [3.28, 2.119, 17.689], [6.283, 1.078, 8.624], [0.777, 1.049, 6.589], [4.8, 0.1, 12.308], [5.702, 6.305, 5.58], [9.832, 0.618, 11.354], [4.812, 6.518, 9.95], [7.134, 6.383, 6.452], [1.724, 9.297, 10.65], [3.78, 4.45, 5.325], [2.109, 9.531, 5.465], [1.842, 8.138, 6.306], [5.511, 2.351, 7.979], [6.375, 3.113, 13.08], [2.535, 3.349, 7.279], [4.111, 5.93, 5.976], [8.289, 3.595, 10.506], [6.579, 3.515, 7.756], [8.842, 1.619, 13.364], [2.212, 1.531, 11.532], [4.539, 6.146, 15.947], [3.23, 5.143, 16.062], [9.6, 10.36, 9.915], [4.159, 5.885, 7.6], [8.142, 3.76, 7.478], [2.794, 3.078, 8.848], [9.952, 1.992, 12.248], [3.92, 5.351, 10.736], [10.196, 2.246, 16.017], [8.94, 2.442, 6.877], [2.239, 0.499, 6.163], [9.228, 8.556, 6.82], [8.087, 7.658, 6.05], [5.133, 6.892, 8.443], [8.111, 5.044, 6.453], [3.501, 2.99, 6.014], [4.367, 2.756, 9.048], [4.866, 2.257, 6.504], [8.875, 1.141, 15.956], [2.849, 6.98, 5.657], [7.472, 4.773, 11.254], [3.508, 9.333, 8.338], [3.264, 0.193, 7.444], [6.653, 6.576, 7.995], [2.259, 8.384, 7.875], [4.2, 9.06, 12.326], [3.505, 6.241, 12.041], [1.091, 2.216, 12.503], [3.175, 7.757, 12.481], [0.204, 7.961, 6.363], [2.838, 4.555, 9.774], [7.432, 2.22, 10.536], [6.31, 5.767, 13.434], [2.721, 7.83, 14.014], [8.542, 2.606, 19.692], [8.663, 4.085, 8.989], [6.855, 0.778, 10.093], [3.118, 9.625, 9.851], [9.632, 3.298, 11.336], [6.262, 4.564, 12.368], [2.08, 2.054, 9.947], [4.955, 4.333, 11.413], [9.102, 10.183, 6.568], [2.8, 1.732, 5.232], [9.939, 0.973, 8.797], [10.258, 7.965, 23.03], [7.365, 3.364, 15.439], [6.819, 2.348, 17.862], [6.757, 2.717, 23.032], [1.551, 5.14, 19.705], [1.51, 4.01, 23.404], [3.258, 1.242, 21.643], [10.024, 10.257, 17.817], [10.256, 9.216, 21.446], [3.258, 2.716, 23.03], [5.147, 1.164, 18.084], [10.343, 8.981, 19.402], [10.009, 2.5, 17.634], [8.469, 6.348, 18.059], [8.508, 1.571, 23.457], [3.258, 6.493, 21.645], [6.759, 6.492, 21.644], [8.506, 9.26, 23.404], [8.508, 5.38, 21.932], [8.526, 10.36, 19.826], [10.259, 6.494, 21.641], [1.507, 1.569, 23.455], [3.042, 1.823, 15.781], [6.817, 10.364, 17.874], [3.259, 7.545, 17.772], [10.299, 3.706, 19.337], [3.258, 7.966, 23.032], [5.007, 1.57, 23.456], [1.431, 2.628, 19.592], [1.553, 10.226, 19.764], [10.257, 1.243, 21.644], [4.946, 10.388, 19.76], [8.494, 7.842, 19.446], [5.008, 6.82, 23.456], [5.066, 6.331, 18.149], [6.757, 9.215, 21.448], [10.257, 3.967, 21.45], [5.13, 1.581, 15.873], [6.758, 8.952, 19.294], [8.442, 1.194, 18.255], [6.759, 7.965, 23.031], [1.491, 7.78, 19.52], [10.225, 5.16, 17.816], [5.004, 4.011, 23.405], [8.504, 4.012, 23.406], [3.314, 4.886, 17.736], [6.758, 1.243, 21.644], [4.978, 2.588, 19.545], [8.51, 6.819, 23.457], [5.008, 0.13, 21.931], [3.86, 9.999, 17.452], [3.206, 3.738, 15.267], [3.257, 3.966, 21.446], [3.132, 3.529, 19.364], [6.754, 3.749, 19.368], [1.506, 0.13, 21.929], [4.995, 5.12, 19.781], [5.007, 5.38, 21.932], [5.007, 9.26, 23.405], [8.506, 0.131, 21.931], [6.757, 3.965, 21.448], [8.249, 8.909, 15.747], [3.221, 9.062, 19.332], [1.506, 9.26, 23.402], [0.978, 1.208, 15.789], [8.496, 5.149, 19.761], [3.258, 9.214, 21.447], [10.258, 2.716, 23.032], [1.396, 6.381, 18.059], [1.507, 5.38, 21.932], [1.506, 6.82, 23.456], [6.752, 5.104, 17.876], [10.238, 7.685, 17.592], [1.6, 8.97, 16.245], [7.577, 8.177, 13.386], [1.659, 9.977, 13.641], [5.031, 7.846, 19.521], [10.282, 3.492, 15.104], [3.506, 8.71, 15.801], [-0.054, 5.164, 15.679], [6.9, 1.858, 14.625], [8.404, 6.224, 15.795], [8.796, 9.932, 12.93], [1.815, 5.942, 16.022], [3.184, -0.004, 14.751], [5.375, 8.642, 15.151], [5.903, 0.414, 13.486], [1.741, -0.02, 11.734], [7.01, 7.253, 14.906], [10.346, 9.434, 14.071], [8.122, 7.166, 9.315], [3.713, 1.365, 12.167], [6.692, 7.554, 17.572], [10.092, 9.573, 15.948]]}, "run_times": ["melt and quench of 2 cells with the learned potential PET-MAD, 64 runs (166 atoms): 2,204 to 5,526 s each on 4 vCPUs (AMD EPYC, Intel Xeon).", "r²SCAN relaxation, 127 runs (166 atoms): 460 to 5,782 s each on 16 vCPUs (AMD EPYC, Intel Xeon).", "HSE06 single point, 4 runs (166 atoms): 668 to 1,312 s each on 16 vCPUs (AMD EPYC, Intel Xeon)."]}